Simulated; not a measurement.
{"formula": "C8H24F6N7NiP", "space_group": "P-1", "property": "electric field gradients and quadrupole couplings", "method": {"name": "r²SCAN+rVV10", "program": "our DFT code", "known_error": "In our tests on 74 crystals, none a known magnet or with a U, 83 quadrupole couplings lay typically 10% from the measured ones, but small ones can be far off, and in four salts with nearly degenerate d orbitals Fe's Mössbauer splittings were mostly 1.6 to 3 times too large."}, "notes": ["The gradients are for atoms at rest. Vzz is the tensor's principal value of largest size. A coupling is the size of eQVzz/h, for the isotope's tabulated quadrupole moment Q (Stone, IAEA, INDC(NDS)-0833, 2021). A site's number counts its element's sites in the structure's order.", "The gradient at Ni is less sure than the known error says. In our repeats of gradients over 0.3 × 10²¹ V/m² that passed our other checks, our DFT code's and VASP's sizes differed by over a quarter at 17 of 48 sites of Ni and 12 of 44 of Ir, against 4% of all others.", "The gradients are those of the magnetic state, whose order, uneven filling of the orbitals or slight distortion can give a site a gradient or an asymmetry that the structure's symmetry forbids. Where it makes a site's atoms differ, the largest is given. An NQR line leaves out the hyperfine field of that order, which would split it.", "Our tests had no ²H, and no ¹⁴N in a molecule. Where water or a CH₃, NH₃ or NH₄ group turns, a measured coupling is an average, and can be far smaller.", "The remaining notes are on the crystal's structure and ground state.", "r²SCAN makes azides too stable beside N₂. So an azide can seem stable though the real one would release energy by giving off N₂.", "Without a U, the gap in r²SCAN+rVV10 of a compound with moments on an open d shell can be several times too narrow.", "r²SCAN+rVV10 can choose the wrong magnetic order, or give one to a crystal that really has none."], "caution": "Some of these results are doubtful; see the notes after them.", "values": {"sites": {"Ni": {"Vzz_1e21_V_per_m2": -6.13, "asymmetry": 0.63, "isotope": "61Ni", "quadrupole_coupling_size_MHz": 24.0, "highest_NQR_line_MHz": 12.8}, "C1": {"Vzz_1e21_V_per_m2": 2.84, "asymmetry": 0.17}, "C2": {"Vzz_1e21_V_per_m2": 2.54, "asymmetry": 0.24}, "C3": {"Vzz_1e21_V_per_m2": 2.56, "asymmetry": 0.28}, "C4": {"Vzz_1e21_V_per_m2": 2.7, "asymmetry": 0.03}, "P": {"Vzz_1e21_V_per_m2": -0.079, "asymmetry": 0.87}, "N1": {"Vzz_1e21_V_per_m2": -0.89, "asymmetry": 0.56, "Vzz_axis": "at 29° to its shortest bond (to N)", "isotope": "14N", "quadrupole_coupling_size_MHz": 0.439, "highest_NQR_line_MHz": 0.391}, "N2": {"Vzz_1e21_V_per_m2": -6.81, "asymmetry": 0.39, "Vzz_axis": "at 66° to the line to its nearest atom, an H", "isotope": "14N", "quadrupole_coupling_size_MHz": 3.37, "highest_NQR_line_MHz": 2.85}, "N3": {"Vzz_1e21_V_per_m2": -8.27, "asymmetry": 0.04, "Vzz_axis": "at 70° to its shortest bond (to C)", "isotope": "14N", "quadrupole_coupling_size_MHz": 4.09, "highest_NQR_line_MHz": 3.11}, "N4": {"Vzz_1e21_V_per_m2": 4.63, "asymmetry": 0.4, "Vzz_axis": "towards a neighbouring N", "isotope": "14N", "quadrupole_coupling_size_MHz": 2.29, "highest_NQR_line_MHz": 1.94}, "H1": {"Vzz_1e21_V_per_m2": 2.69, "asymmetry": 0.06, "isotope": "2H", "quadrupole_coupling_size_MHz": 0.186, "highest_NQR_line_MHz": 0.142}, "H2": {"Vzz_1e21_V_per_m2": 2.75, "asymmetry": 0.06, "isotope": "2H", "quadrupole_coupling_size_MHz": 0.19, "highest_NQR_line_MHz": 0.145}, "H3": {"Vzz_1e21_V_per_m2": 3.51, "asymmetry": 0.1, "isotope": "2H", "quadrupole_coupling_size_MHz": 0.243, "highest_NQR_line_MHz": 0.188}, "H4": {"Vzz_1e21_V_per_m2": 3.47, "asymmetry": 0.12, "isotope": "2H", "quadrupole_coupling_size_MHz": 0.24, "highest_NQR_line_MHz": 0.187}, "H5": {"Vzz_1e21_V_per_m2": 2.69, "asymmetry": 0.05, "isotope": "2H", "quadrupole_coupling_size_MHz": 0.186, "highest_NQR_line_MHz": 0.141}, "H6": {"Vzz_1e21_V_per_m2": 2.76, "asymmetry": 0.06, "isotope": "2H", "quadrupole_coupling_size_MHz": 0.191, "highest_NQR_line_MHz": 0.146}, "H7": {"Vzz_1e21_V_per_m2": 2.63, "asymmetry": 0.08, "isotope": "2H", "quadrupole_coupling_size_MHz": 0.182, "highest_NQR_line_MHz": 0.14}, "H8": {"Vzz_1e21_V_per_m2": 2.59, "asymmetry": 0.06, "isotope": "2H", "quadrupole_coupling_size_MHz": 0.179, "highest_NQR_line_MHz": 0.137}, "H9": {"Vzz_1e21_V_per_m2": 2.73, "asymmetry": 0.05, "isotope": "2H", "quadrupole_coupling_size_MHz": 0.189, "highest_NQR_line_MHz": 0.144}, "H10": {"Vzz_1e21_V_per_m2": 2.74, "asymmetry": 0.06, "isotope": "2H", "quadrupole_coupling_size_MHz": 0.189, "highest_NQR_line_MHz": 0.145}, "H11": {"Vzz_1e21_V_per_m2": 2.64, "asymmetry": 0.07, "isotope": "2H", "quadrupole_coupling_size_MHz": 0.182, "highest_NQR_line_MHz": 0.14}, "H12": {"Vzz_1e21_V_per_m2": 2.8, "asymmetry": 0.05, "isotope": "2H", "quadrupole_coupling_size_MHz": 0.193, "highest_NQR_line_MHz": 0.148}, "F1": {"Vzz_1e21_V_per_m2": 18.9, "asymmetry": 0.03}, "F2": {"Vzz_1e21_V_per_m2": 19.0, "asymmetry": 0.02}, "F3": {"Vzz_1e21_V_per_m2": 18.9, "asymmetry": 0.06}}}, "structure": {"cell": {"a": 6.262, "b": 8.582, "c": 8.578, "alpha": 115.95, "beta": 91.28, "gamma": 109.91}, "sites": [["Ni", "1a", 0, 0, 0], ["C", "2i", 0.1098, 0.3744, 0.3381], ["C", "2i", 0.1371, 0.3829, 0.0626], ["C", "2i", 0.1651, 0.2784, 0.8741], ["C", "2i", 0.4436, 0.3586, 0.2165], ["P", "1f", 0.5, 0, 0.5], ["N", "1d", 0.5, 0, 0], ["N", "2i", 0.0232, 0.0757, 0.8008], ["N", "2i", 0.1915, 0.302, 0.1715], ["N", "2i", 0.298, 0.9407, 0.9579], ["H", "2i", 0.0437, 0.6334, 0.9379], ["H", "2i", 0.0781, 0.6734, 0.6908], ["H", "2i", 0.1405, 0.9521, 0.2517], ["H", "2i", 0.0892, 0.0005, 0.7012], ["H", "2i", 0.1156, 0.3357, 0.7941], ["H", "2i", 0.158, 0.3207, 0.4216], ["H", "2i", 0.1897, 0.5286, 0.4093], ["H", "2i", 0.2461, 0.534, 0.1226], ["H", "2i", 0.3449, 0.2953, 0.8692], ["H", "2i", 0.479, 0.2871, 0.2862], ["H", "2i", 0.5278, 0.5111, 0.3021], ["H", "2i", 0.4842, 0.6803, 0.9026], ["F", "2i", 0.2426, 0.8658, 0.4958], ["F", "2i", 0.4024, 0.1557, 0.5103], ["F", "2i", 0.4426, 0.9017, 0.2861]], "relaxed_in": "r²SCAN+rVV10", "starting_structure": "a measured one from the Crystallography Open Database"}, "ground_state": {"method": "r²SCAN+rVV10", "program": "our DFT code", "energy_above_hull_meV_per_atom": 182, "magnetic_order": "antiferromagnetic"}, "notes_on_the_results": {"notes": ["By Löwdin's projections, N2's p orbital along the axis of Vzz holds 1.68 electrons, and the two across it 1.28 each on average; N3's p orbital along the axis of Vzz holds 1.61 electrons, and the two across it 1.15 each on average; N4's p orbital along the axis of Vzz holds 1.21 electrons, and the two across it 1.36 each on average. These counts move charge from anions to cations, so they compare only between sites with like neighbours, and to about 0.03 electron. In our tests such counts followed large changes of a gradient, but not always those of about 10%.", "Where the asymmetry is near 1, Vzz's sign and axis say little.", "The remaining notes are on the crystal's structure and ground state.", "Its volume ends 10% smaller than in the measured structure from which it began. The calculation leaves out thermal and zero-point expansion."]}, "run_times": {"this_property": ["Our DFT code, r²SCAN+rVV10 single point with electric field gradients (94 atoms, 60 k-points, spin-polarised): 2.4 min on 16 vCPUs (AMD EPYC).", "Our DFT code, r²SCAN+rVV10 single point (94 atoms, 60 k-points, spin-polarised): 3.5 min on 16 vCPUs (AMD EPYC).", "Together these used 95 vCPU-minutes."]}}